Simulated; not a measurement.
{"formula": "Na3PuBr7", "space_group": "Cm", "property": "refractive index and optical absorption", "method": {"name": "r²SCAN+rVV10 by independent particles, moved to HSE06's gap, without excitons, local fields, phonons or spin–orbit coupling", "program": "dft", "known_error": "We have no test on magnets, and in our tests on 54 other crystals with direct gaps over 1.2 eV, it missed the refractive index measured below the gap by 3% on average."}, "notes": ["Spin–orbit coupling, which is left out, splits a partly filled f shell, and may change the gap and this spectrum markedly.", "The onsets share the error of HSE06's gap. We have no test on such magnets, and in our tests on four magnetic dioxides of actinides HSE06 missed the measured gap by 0.3 eV on average.", "Coordinates of k are in the reciprocal axes of the conventional cell.", "The remaining notes are on the crystal's structure and ground state.", "A partly filled 5f shell has several states in r²SCAN, and a calculation can end in one that is up to 0.1 eV per atom above the lowest, with another gap and another ranking of the magnetic orders.", "r²SCAN puts the filled 5f levels of plutonium too high and the empty ones too low, so the real gap may be much wider than r²SCAN's, as it was by 1.5 to 2 eV in our tests of three dioxides.", "r²SCAN+rVV10 can choose the wrong magnetic order, or give one to a crystal that really has none."], "caution": "Some of these results are doubtful; see the notes after them.", "values": {"refractive_index_at_long_wavelengths": 1.88, "electronic_permittivity": 3.55, "refractive_index_at_589_nm": 2.01, "refractive_index_at_589_nm_by_polarisation": {"at 32° from a": 1.87, "at 48° from c": 2.05, "along b": 2.09}, "birefringence_at_long_wavelengths": 0.05, "birefringence_at_589_nm": 0.218, "abbe_number": null, "onset_of_direct_absorption_at_1_per_μm_eV": 1.63, "onset_above_band_gap_eV": 0.14, "onset_of_direct_absorption_at_10_per_μm_eV": 3.88, "direct_absorption_at_589_nm_per_μm": 4.0, "efficiency_of_an_ideal_solar_cell_0.5_μm_thick_by_direct_absorption_percent": 23.3}, "structure": {"cell": {"a": 10.082, "b": 10.232, "c": 7.052, "beta": 105.86}, "sites": [["Na", "2a", 0, 0, 0], ["Na", "4b", 0.0353, 0.2696, 0.5899], ["Pu", "2a", 0.5484, 0, 0.1081], ["Br", "2a", 0.056, 0, 0.6323], ["Br", "2a", 0.3871, 0, 0.3674], ["Br", "2a", 0.6944, 0, 0.8251], ["Br", "4b", 0.2141, 0.3121, 0.3309], ["Br", "4b", 0.3907, 0.1989, 0.894]], "relaxed_in": "r²SCAN+rVV10", "starting_structure": "a calculated one from the Alexandria database"}, "ground_state": {"method": "r²SCAN+rVV10", "program": "dft", "energy_above_hull_meV_per_atom": 71, "magnetic_order": "ferromagnetic", "kind_of_order_is_decided_in_this_method": false}, "notes_on_the_results": {"notes": ["Every transition is moved up by 0.94 eV, which makes the least direct gap 1.61 eV, as in HSE06. The band gap in HSE06 is 1.49 eV, and without phonons nothing is absorbed between the two.", "The transition across r²SCAN+rVV10's least direct gap, at a point near k = (0.43, 0.21, −0.49), is forbidden or nearly so: its Kane energy 2|p|²/m is under 0.01 eV. No transition at that point up to 3.0 eV higher has a mean Kane energy of 1 eV.", "Some polarisation reaches 1 per μm at 1.61 eV, and at 2.06 eV all of them do, a spread of 0.45 eV. The first polarisation lies at 29° from a and the last along b, 90° apart. In between, the strongest absorption falls back to 1.0 per μm, at 1.90 eV.", "Up to 9 eV, the mean ε₂, smoothed by 0.1 eV, has peaks of 1.1 at 2.7 eV, 1.3 at 4.9 eV, 2.4 at 6.0 eV and 2.6 at 7.4 eV.", "Light of 589 nm lies above the direct gap, so the index there is the real part of a complex one, which we haven't tested and which can change fast with the wavelength. The mean index rises by 0.0850 from 656 to 486 nm, for an Abbe number of 11.7, which doesn't count, since the crystal absorbs at or near those wavelengths.", "Sunlight (AM1.5G) offers 29.3 mA/cm² above the band gap of 1.49 eV, of which a film 500 nm thick on a mirror, with no reflection at its front, absorbs 21.4 by direct transitions. With only the radiative loss of a perfect absorber with that gap, a film's efficiency would be 23.3%. That is as uncertain as the absorption near the edge.", "The shift exceeds the gap that it corrects, so the strength of the absorption near the edge is uncertain. Where that absorption is strong, the index is uncertain too, even at long wavelengths. In a magnet one shift for all transitions is crude, and those within an ion's own shell, which colour many such crystals, are missing. With Pu, spin–orbit coupling could lower the edge by anything from almost nothing to about 1.2 eV, and no value from this spectrum is corrected for that. If p, d or f levels of Pu form a band edge, spin–orbit coupling mixes them, which can brighten a weak or forbidden transition, though not one that parity forbids, and can shrink the spread between polarisations. r²SCAN+rVV10 misplaces the f levels of Pu, so the transitions from or to them are unreliable.", "The remaining notes are on the crystal's structure and ground state.", "The crystal's relaxation moved far from the starting structure.", "The ground state's moments on plutonium are the spins alone, without the orbital moments that spin–orbit coupling brings. The real moments on plutonium, and their order, may be quite different, or they may vanish.", "The magnetic order is undecided, since the lowest states are too close to rank with confidence. The spins lie 7.1 Å or more apart and hardly couple, so they would be paramagnetic at all but the lowest temperatures.", "The gap depends on the order: in r²SCAN+rVV10 and on the same k-points, another state, with opposed spins and no net moment, has a gap that is 0.06 eV wider."]}, "run_times": {"this_property": ["HSE06 single point with band energies, 2 runs (11 atoms, 3×3×3 k-mesh, bands at 6 k-points, spin-polarised): 12 to 13 min each on 16 vCPUs (Intel Xeon).", "PBEsol+U single point, 3 runs (11 atoms, 8 k-points, spin-polarised): 17 to 43 s each on 4 vCPUs (Intel Xeon), summing to 82 s.", "PBEsol+U search for the lowest filling of the orbitals (11 atoms, 8 k-points, spin-polarised, light settings): 2.2 min on 4 vCPUs (Intel Xeon).", "r²SCAN+rVV10 single point with independent-particle optics, 2 runs (11 atoms, 128 k-points, spin-polarised): 2.8 min (1 k-point for the optics, 31 empty bands) and 8.1 min (73 empty bands, k·p interpolation between the k-points) on 16 vCPUs (Intel Xeon).", "Together these used 9.7 vCPU-hours."]}}